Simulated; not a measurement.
{"formula": "Ag2ZnF5", "space_group": "Cc", "property": "effective masses", "method": {"name": "r²SCAN without spin–orbit coupling or phonons, as the bare bands' conductivity masses, averaged over each edge's carriers at 300 K", "program": "The DFT code and BoltzTraP2 26.3.1", "known_error": "We have no test on magnets or on bands as narrow as its electrons' and holes', whose masses depend strongly on the functional, and whose real carriers often hop as small polarons."}, "notes": ["A carrier's mass is the harmonic mean over directions.", "The distance to the next band is the least at one k-point, among the states within 0.1 eV of the edge.", "A density-of-states mass is that of one band with both spins which would hold as many carriers.", "The moments are held in their order, which a real crystal may have lost at 300 K. Another order, even of nearly the same energy, can halve or double a heavy mass.", "Coordinates of k are in the reciprocal axes of the conventional cell.", "The remaining notes are on the crystal's structure and ground state.", "r²SCAN can choose the wrong magnetic order, or give one to a crystal that really has none."], "caution": "Some of these results are doubtful; see the notes after them.", "values": {"electron_mass_mₑ": 9.5, "electron_masses_by_direction_mₑ": {"along b": 5.0, "at 9° from c": 12, "at 9° from the normal to the bc plane": 27}, "electron_density_of_states_mass_mₑ": 7.7, "effective_density_of_conduction_states_at_300_K_per_cm3": 5.4e+20, "conduction_bottom_at": "zone-boundary point k = (0.5, 0.5, −0.5)", "distance_to_the_next_conduction_band_of_its_spin_eV": 0.0, "distance_to_the_conduction_bottom_of_the_other_spin_eV": 2.02, "hole_mass_mₑ": 9.0, "hole_masses_by_direction_mₑ": {"at 20° from [10−1]": 6.1, "along b": 9.7, "at 8° from [101]": 15}, "hole_density_of_states_mass_mₑ": 8.6, "effective_density_of_valence_states_at_300_K_per_cm3": 6.3e+20, "valence_top_at": "near k = (0.85, 0.02, 0.14)", "distance_to_the_next_valence_band_of_its_spin_eV": 0.0, "distance_to_the_valence_top_of_the_other_spin_eV": 0.19}, "structure": {"cell": {"a": 11.862, "b": 5.494, "c": 7.433, "beta": 116.28}, "sites": [["Ag", "4a", 0, 0.0047, 0], ["Ag", "4a", 0.18, 0.4784, 0.8236], ["Zn", "4a", 0.3155, 0.0116, 0.1145], ["F", "4a", 0.1269, 0.1952, 0.4358], ["F", "4a", 0.1946, 0.2744, 0.0996], ["F", "4a", 0.2946, 0.131, 0.845], ["F", "4a", 0.3782, 0.3048, 0.5863], ["F", "4a", 0.4706, 0.2189, 0.2335]], "relaxed_in": "r²SCAN", "starting_structure": "a calculated one from the Alexandria database"}, "ground_state": {"method": "r²SCAN", "program": "dft", "energy_above_hull_meV_per_atom": 39, "magnetic_order": "ferromagnetic", "kind_of_order_is_decided_in_this_method": false}, "notes_on_the_results": {"notes": ["HSE06 puts the valence top at zone-boundary point k = (1, 0, 0), so the holes' masses may differ from these.", "The gap of these bands, 0.29 eV, is well under HSE06's, 0.73, so their edges may be other states than the real ones, or have other shapes.", "The remaining notes are on the crystal's structure and ground state.", "The magnetic order is undecided, since the lowest states are too close to rank with confidence.", "Without a U, the gap in r²SCAN of a compound with moments on an open d shell can be several times too narrow."]}, "run_times": {"this_property": ["r²SCAN single point with band energies, 6 runs (16 atoms, 240 k-points, spin-polarised): from 24 s (bands at 1 k-point) to 79 s (bands at 292 k-points) on 16 vCPUs (AMD EPYC), summing to 5.4 min.", "BoltzTraP2, band interpolation and Boltzmann transport (16 atoms, 6 bands, 375 irreducible k-points): 8 s on 4 vCPUs (AMD EPYC).", "Together these used 87 vCPU-minutes."]}}